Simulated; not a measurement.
{"material": "amorphous Zn₅₇Sn₂₉Mg₁₄ oxide", "family": "amorphous oxide semiconductors", "design": {"base": "Zn", "second": "Sn", "second_percent": 29, "third": "Mg", "third_percent": 14, "fourth": null, "fourth_percent": 0}, "nominal_atomic_percent": {"Mg": 6.11, "O": 56.33, "Sn": 12.66, "Zn": 24.89}, "method": "One cell of this glass, which learned potentials quenched from the melt and DFT then relaxed. One cell's values scatter about the glass's. Springs kept the hot anions from pairing. So fast a quench leaves more disorder than a real glass has, and the composition may really crystallise or unmix. VASP then calculated the cells in r²SCAN+rVV10 at one k-point, without spin. A cell counts as relaxed if no force is over 0.15 eV/Å. A learned potential proposes how the ions follow a strain or a field, and directions in which it slides are pinned. That can leave one cell's modulus a fifth too high. The moduli are Voigt's averages, an upper bound. Neighbours are counted within 1.32 times the cation's usual distance to its three nearest anions, and their means are over the cations. The mean bond length averages each kind of bond's median. The formation energy is from the elements' crystals and molecules, whose runs had their own cutoff and k-meshes, with no correction. The electrons' responses are plain r²SCAN's. The spectrum is of independent electrons on a finer mesh, with the empty bands raised by HSE06's shift. Tauc's line is fitted where α is 30,000 to 200,000 per cm, and no gap is given where it ends well below the cells' lowest transitions. The index is at 633 nm, from ε∞ in a finite field, with that spectrum's dispersion.", "check_against_measurements": {"summary": "Against measurements on dense films and bulk glasses of oxides and oxynitrides, this method's mean error, and its root-mean-square error in a change, were: density 1% low and 5% (45 cases); Young's modulus 18% low and 21% (29 cases); index 1% high and 3% (34 cases); dielectric constant κ 3% low and 37% (76 cases); Tauc gap 13% low and 23% (31 cases, and 1 with no value). Over amorphous materials of all sorts, they were 1% high and 2% for 50 bond lengths, and 1% high and 13% for 53 coordination numbers. No formation energy or thermal conductivity was compared.", "properties": {"density": {"bar": "met", "least_change_taken_as_resolved": "12%"}, "Young's modulus": {"bar": "missed, with an error in a change of 21% (23% among films), against a bar of 11% and 64% for predicting no change", "least_change_taken_as_resolved": "26%"}, "refractive index": {"bar": "missed, with an error in a change of 4.1% among films, against a bar of 3.5% and 19% for predicting no change", "least_change_taken_as_resolved": "7%"}, "dielectric constant κ": {"bar": "missed, with an error in a change of 37% (45% among films), against a bar of 15% and 90% for predicting no change", "least_change_taken_as_resolved": "57%"}, "mean bond length": {"bar": "missed, with an error in a change of 2.7% among films, against a bar of 2% and 22% for predicting no change", "least_change_taken_as_resolved": "4%"}, "mean coordination number": {"bar": "missed, with an error in a change of 13% (15% among films), against a bar of 10% and 69% for predicting no change", "least_change_taken_as_resolved": "17%"}}}, "atoms_in_the_cell": {"Mg": 7, "O": 56, "Sn": 12, "Zn": 25}, "density_g_per_cm3": 5.738, "youngs_modulus_gpa": 111.866, "mean_coordination": 4.909, "mean_bond_length_angstrom": 2.031, "formation_energy_ev_per_atom": -1.841, "bulk_modulus_gpa": 109.757, "shear_modulus_gpa": 42.051, "failures": [], "structure_from_the_learned_potential": {"cubic_cell_side_angstrom": 10.616, "positions_angstrom": {"Mg": [[2.0, 7.623, 1.162], [6.989, 10.291, 7.426], [7.214, 8.315, 4.734], [9.752, 2.832, 3.641], [0.375, 8.304, 6.18], [0.327, 5.293, 8.327], [7.153, 2.33, 1.346]], "O": [[0.203, 4.401, 3.159], [6.66, 8.497, 6.643], [10.267, 4.455, 6.218], [5.162, 3.432, 8.271], [6.477, 1.693, 3.204], [4.388, 5.473, 10.383], [5.625, 3.708, 5.351], [0.575, 1.559, 7.431], [1.057, 1.77, 3.601], [6.631, 5.934, 8.679], [8.632, 5.408, 0.94], [4.714, 5.948, 6.385], [4.135, 7.767, 8.59], [7.283, 3.098, 10.1], [2.341, 8.886, 10.336], [8.461, 0.921, 7.921], [0.153, 10.083, 1.976], [9.957, 3.558, 8.865], [9.14, 1.828, 5.198], [7.61, 3.322, 7.094], [2.562, 0.656, 1.169], [3.478, 1.269, 6.303], [10.517, 0.729, 9.967], [2.533, 6.192, 4.489], [3.624, 0.788, 3.685], [6.367, 0.709, 5.912], [5.247, 6.099, 3.447], [6.157, 7.138, 1.269], [10.515, 7.012, 4.701], [1.206, 6.47, 9.882], [4.981, 9.323, 0.419], [7.108, 8.383, 9.388], [8.608, 9.602, 4.021], [4.993, 1.974, 0.637], [2.77, 3.865, 5.842], [2.481, 5.794, 1.644], [1.277, 6.74, 7.183], [9.324, 8.787, 7.219], [7.775, 6.074, 6.292], [9.295, 6.284, 8.988], [8.083, 6.941, 3.574], [7.678, 0.234, 1.126], [1.112, 3.432, 0.545], [5.747, 0.365, 8.972], [3.53, 3.612, 3.148], [8.13, 4.242, 3.834], [5.76, 9.341, 3.792], [2.888, 8.707, 2.668], [9.114, 2.431, 1.854], [3.719, 9.044, 5.851], [1.244, 9.383, 7.745], [6.028, 4.134, 1.681], [0.136, 7.353, 1.793], [0.976, 9.725, 4.734], [2.754, 1.231, 9.078], [2.04, 3.98, 8.65]], "Sn": [[1.866, 10.549, 2.985], [5.502, 7.169, 9.98], [2.126, 7.817, 8.671], [4.166, 4.914, 4.685], [0.995, 2.385, 9.382], [9.455, 2.589, 7.079], [4.094, 0.431, 10.379], [7.108, 5.618, 2.418], [8.019, 7.398, 7.856], [4.734, 0.019, 5.146], [9.133, 5.59, 4.875], [6.18, 4.725, 7.037]], "Zn": [[2.908, 8.037, 4.47], [2.473, 2.226, 4.869], [9.945, 0.142, 4.808], [7.016, 2.385, 4.956], [9.942, 6.728, 0.19], [9.771, 8.367, 3.073], [3.45, 3.023, 7.541], [9.533, 0.744, 1.113], [5.399, 3.746, 10.278], [4.948, 8.505, 2.231], [4.871, 7.792, 6.787], [6.751, 2.053, 8.57], [6.801, 9.989, 10.379], [1.459, 5.283, 5.889], [1.162, 10.226, 0.216], [10.033, 10.392, 8.213], [2.416, 4.963, 10.403], [1.094, 6.081, 3.075], [4.312, 5.267, 1.841], [1.762, 3.311, 2.391], [8.262, 4.64, 9.65], [2.244, 0.29, 7.304], [7.213, 10.547, 3.0], [4.704, 2.165, 2.569], [9.964, 4.052, 1.299]]}}, "structure_relaxed_by_dft": {"cubic_cell_side_angstrom": 10.608, "positions_angstrom": {"Mg": [[1.999, 7.621, 1.156], [6.989, 10.275, 7.419], [7.215, 8.313, 4.722], [9.741, 2.83, 3.644], [0.361, 8.291, 6.192], [0.33, 5.285, 8.315], [7.145, 2.321, 1.334]], "O": [[0.195, 4.403, 3.172], [6.664, 8.486, 6.629], [10.26, 4.456, 6.23], [5.155, 3.433, 8.267], [6.47, 1.694, 3.201], [4.381, 5.478, 10.376], [5.609, 3.71, 5.344], [0.577, 1.554, 7.427], [1.044, 1.758, 3.605], [6.626, 5.929, 8.677], [8.622, 5.404, 0.94], [4.702, 5.944, 6.388], [4.142, 7.764, 8.581], [7.277, 3.089, 10.082], [2.354, 8.883, 10.321], [8.452, 0.92, 7.917], [0.155, 10.067, 1.975], [9.951, 3.553, 8.86], [9.149, 1.822, 5.197], [7.599, 3.312, 7.075], [2.548, 0.662, 1.154], [3.479, 1.276, 6.297], [10.502, 0.727, 9.961], [2.531, 6.212, 4.489], [3.622, 0.795, 3.671], [6.373, 0.711, 5.912], [5.251, 6.083, 3.441], [6.162, 7.125, 1.271], [10.503, 7.013, 4.709], [1.204, 6.469, 9.869], [4.981, 9.305, 0.428], [7.107, 8.378, 9.379], [8.616, 9.591, 4.023], [4.983, 1.971, 0.635], [2.759, 3.864, 5.831], [2.483, 5.8, 1.637], [1.281, 6.734, 7.174], [9.315, 8.776, 7.222], [7.771, 6.058, 6.29], [9.294, 6.28, 8.975], [8.083, 6.929, 3.572], [7.672, 0.237, 1.131], [1.109, 3.427, 0.55], [5.731, 0.351, 8.958], [3.519, 3.624, 3.141], [8.114, 4.222, 3.847], [5.761, 9.334, 3.794], [2.882, 8.701, 2.658], [9.1, 2.438, 1.861], [3.713, 9.06, 5.857], [1.24, 9.371, 7.737], [6.025, 4.115, 1.678], [0.139, 7.349, 1.786], [1.009, 9.683, 4.724], [2.754, 1.233, 9.068], [2.036, 3.978, 8.641]], "Sn": [[1.877, 10.545, 2.965], [5.502, 7.171, 9.978], [2.135, 7.807, 8.656], [4.152, 4.923, 4.686], [0.999, 2.381, 9.379], [9.448, 2.586, 7.075], [4.087, 0.419, 10.371], [7.1, 5.601, 2.424], [8.007, 7.384, 7.85], [4.736, 0.033, 5.136], [9.129, 5.578, 4.873], [6.172, 4.718, 7.033]], "Zn": [[2.81, 8.086, 4.493], [2.459, 2.219, 4.874], [9.962, 0.141, 4.787], [7.021, 2.401, 4.951], [9.933, 6.726, 0.185], [9.767, 8.356, 3.067], [3.447, 3.017, 7.531], [9.529, 0.748, 1.125], [5.394, 3.746, 10.265], [4.937, 8.483, 2.249], [4.865, 7.794, 6.765], [6.74, 2.041, 8.552], [6.8, 9.982, 10.374], [1.457, 5.284, 5.875], [1.149, 10.205, 0.204], [10.028, 10.382, 8.207], [2.414, 4.96, 10.389], [1.104, 6.079, 3.073], [4.307, 5.256, 1.833], [1.756, 3.301, 2.393], [8.264, 4.632, 9.645], [2.248, 0.282, 7.293], [7.213, 10.541, 3.005], [4.705, 2.185, 2.571], [9.959, 4.055, 1.298]]}}, "run_times": ["melt and quench on the learned potential PET-MAD-S 1.6 (with VASP's single points, to correct its pressure), 6 runs (98 to 101 atoms): 2,655 to 14,664 s each on 16 vCPUs (AMD EPYC, Intel Xeon).", "r²SCAN+rVV10 relaxation in VASP, 6 runs (98 to 101 atoms): 627 to 1,208 s each on 16 vCPUs (AMD EPYC, Intel Xeon).", "r²SCAN response to a field in VASP, 4 runs (98 to 101 atoms): 2,077 to 3,825 s each on 16 vCPUs (AMD EPYC).", "r²SCAN+rVV10 force constants in VASP, 4 runs (98 to 101 atoms): 1,549 to 3,640 s each on 16 vCPUs (AMD EPYC, Intel Xeon).", "r²SCAN+rVV10 elastic constants in VASP, 6 runs (98 to 101 atoms): 2,521 to 4,613 s each on 16 vCPUs (AMD EPYC, Intel Xeon).", "HSE06 levels in VASP, 4 runs (98 to 101 atoms): 219 to 495 s each on 16 vCPUs (AMD EPYC, Intel Xeon).", "r²SCAN optical spectrum in VASP, 4 runs (98 to 101 atoms): 1,882 to 3,031 s each on 16 vCPUs (AMD EPYC, Intel Xeon)."]}